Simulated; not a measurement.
{"title": "Diffusion of Ir through PtAl₂, by Al vacancies", "series": ["Guests in PtAl₂, on the Al site", "Ir in intermetallic compounds, on a host atom's site"], "method": "Plane-wave PAW DFT in our DFT code, in a neutral periodic cell of the ideal crystal, of fixed size, at 0 K, with no zero-point energy or spin–orbit coupling. The learned potential PET-OMat-S 1.0 proposed starting structures, and gives none of the values. r²SCAN relaxed them with quicker settings: a 2×2×2 k-mesh, a smearing of 0.2 eV, coarser grids, larger cores for a host's late metals, and plane waves that fade out around 390 eV. r²SCAN's energies are single points at those structures, on a 6×6×6 mesh (interpolated from a coarser one) with that cutoff at 570 eV and a search for lower electronic and magnetic states, and are extrapolated from a smearing of 0.1 eV to none. PBEsol, RPBE and optB86b-vdW gave single points on the coarse mesh, with spin only where r²SCAN has moments and with those structures stretched to each one's own lattice, and take r²SCAN's correction for the mesh.", "search": "The potential found 33 forms and tried 140 paths between them. r²SCAN then made 35 relaxations, screened the saddles that could matter by single points, and made 30 climbing-image elastic bands, from bent starts. No saddle's vibrations were calculated. The search allows one vacancy, within 5.4 Å of the guest, and at most one host atom on a wrong site, so it leaves out clusters of vacancies. This is diffusion through the perfect lattice, while in a real film grain boundaries are often much faster.", "definitions": "The migration barrier is the highest saddle of the lowest path found on which the guest can travel without end, over the defect's lowest form. The pair has to travel as a whole, so the vacancy must also get round the guest, or leave it and come back. A binding energy is positive where the two attract. The activation energies are the highest saddle over the lone guest on its site, with and without the cost of making the vacancy, and hold at low temperature while few guests are paired. But where a vacancy costs less than the binding energy, most guests on these sites are paired in equilibrium, so the one with equilibrium vacancies counts from the pair, and equals the migration barrier. Clusters aren't allowed for. A guest that prefers another sort of site has to pay that difference too. A removed host atom goes to a reservoir at either of two limits. Each is where the host meets that pure element (face-centred cubic Pt; face-centred cubic Al) or, if that comes first, where the other element's vacancies cost nothing. Each method has its own limits, which are named as in r²SCAN. These are outer bounds, which ignore antisites, the host's other compounds and any that the guest would form. A relaxation volume is by how much the defect would swell a free crystal, and directions are on the conventional cell's three axes.", "known_errors": "Against measurements, the main method's activation energies with equilibrium vacancies, taken at a pure element's chemical potential or midway between the two and not at these records' narrower limits, were 51% off on average (2.25 eV, and at worst 101% too high, for Mo in MoSi₂) for 10 cases in TiC, ZrC, NbC, NiAl, MoSi₂, TiSi₂, CoSi₂ and TiN, and 9 were too high. That misses our mark for the values. The other functionals erred alike. The cell's size and the search's limits explain a part. The rest, which wasn't tested, is probably that real samples are off stoichiometry, and diffuse by clusters of defects or along boundaries. So diffusion in a real film may be many decades faster. The barrier wasn't checked apart from the other terms. In tests, a final mesh 1.6 times as dense moved 9 barriers by 0.01 eV on average (0.4% of their size, and 0.03 eV at most), and 21 vacancies' formation energies by 0.03 eV on average (1.4% of their size, and 0.13 eV at most). Cells of twice the size moved 14 barriers by 0.09 eV on average (3.0% of their size, and 0.39 eV at most), and 12 vacancies' formation energies by 0.07 eV on average (2.3% of their size, and 0.29 eV at most). VASP in our DFT code's place moved 7 barriers by 0.01 eV on average (0.3% of their size, and 0.02 eV at most), and 4 vacancies' formation energies by 0.01 eV on average (0.3% of their size, and 0.02 eV at most). The search can miss a lower path or form. Of 53 routes that a test searched again, twice as hard and with other potentials, 4 ended with a saddle or a resting form over 0.1 eV lower, and 2 with one that much higher, by up to 23% of the barrier. Binding energies are less sure in proportion. The denser mesh moved 7 of them by 0.03 eV on average (9% of their size, and 0.06 eV at most), and the larger cells moved 10 by 0.04 eV (10%, and 0.14 eV at most).", "host": {"name": "PtAl₂", "structure": "fluorite", "space_group": "Fm-3m (225)", "r²SCAN lattice constants, Å": [5.906, 5.906, 5.906], "r²SCAN bulk modulus, GPa": 141, "supercell": "96 sites, at least 11.81 Å from their images", "formation energy, eV per atom": {"r²SCAN": -0.97, "PBEsol": -0.87, "RPBE": -0.88, "optB86b-vdW": -0.88}, "r²SCAN mean Bader charges, e": {"Pt": -4.03, "Al": 2.02}, "r²SCAN chemical potentials, in eV from the pure elements'": {"Pt-rich": {"Pt": 0.0, "Al": -1.45}, "Al-rich": {"Pt": -2.9, "Al": 0.0}}}, "values": {"migration barrier, eV": {"PBEsol": 2.18, "RPBE": 2.12, "optB86b-vdW": 2.02}, "vacancy's formation energy, eV": {"against pure Al": {"r²SCAN": 2.47, "PBEsol": 2.51, "RPBE": 2.12, "optB86b-vdW": 2.34}, "Pt-rich": {"r²SCAN": 1.02, "PBEsol": 1.21, "RPBE": 0.8, "optB86b-vdW": 1.01}, "Al-rich": {"r²SCAN": 2.47, "PBEsol": 2.51, "RPBE": 2.12, "optB86b-vdW": 2.34}}, "activation energy with equilibrium vacancies, eV": {"Pt-rich": {"PBEsol": 2.39, "RPBE": 2.12, "optB86b-vdW": 2.08}, "Al-rich": {"PBEsol": 3.69, "RPBE": 3.24, "optB86b-vdW": 3.41}}, "r²SCAN binding energy of a pair 4.18 Å apart, partly with the quicker settings, eV": 0.15, "the path's highest hop that moves the guest": {"in which": "an atom of Al moves 2.81 Å, the guest moves 2.62 Å and an atom of Pt moves 2.13 Å", "its top over the lowest pair, eV": {"PBEsol": 2.18, "RPBE": 2.12, "optB86b-vdW": 2.02}}, "directions": "That barrier is for travel in all three dimensions."}, "rates": {"about": "Each is log₁₀ of a rate in s⁻¹, as ν exp(−E/kT) with that functional's energy. ν is 2 THz, the frequency in a sine-shaped well of the limiting hop's r²SCAN height, length and mass. That leaves out the entropy and the number of equivalent hops, which can add two or more decades, and an error of 0.1 eV is 0.75 decades at 400 °C.", "one pair's passages over the highest saddle": {"100 °C": {"r²SCAN": -20.3, "PBEsol": -17.1, "RPBE": -16.3, "optB86b-vdW": -15.0}, "400 °C": {"r²SCAN": -5.8, "PBEsol": -4.0, "RPBE": -3.5, "optB86b-vdW": -2.8}, "800 °C": {"r²SCAN": 1.0, "PBEsol": 2.1, "RPBE": 2.4, "optB86b-vdW": 2.8}}}, "the lowest form, in r²SCAN": {"form": "The guest lies off the sites, 2.55 Å from the nearest. Empty sites: Al (2.6 Å from the guest), Al (2.6 Å from the guest).", "guest's nearest atoms' distances, Å": {"Al": [2.57, 2.57, 2.57, 2.57, 2.58, 2.58], "Pt": [2.89, 2.93, 2.93, 2.93, 2.93, 2.95]}, "guest's Bader charge, e": -1.9, "guest's Bader volume, Å³": 23.8, "guest's moment, μB": 0.0, "relaxation volume, Å³": -10.1, "atoms around the guest (x y z from it, Å)": "Al 1.50 1.50 -1.46; Al -1.50 -1.50 -1.46; Al -1.48 1.48 1.51; Al 1.48 -1.48 1.51; Al -1.49 1.49 -1.49; Al 1.49 -1.49 -1.49; Pt 0.00 0.00 2.89; Pt -2.93 -0.03 0.03; Pt 2.93 0.03 0.03; Pt -0.03 -2.93 0.03; Pt 0.03 2.93 0.03; Pt 0.00 0.00 -2.95"}, "the highest saddle, in r²SCAN": {"on a hop in which": "an atom of Al moves 2.81 Å, the guest moves 2.62 Å and an atom of Pt moves 2.13 Å", "guest's nearest atoms' distances, Å": {"Al": [2.5, 2.54, 2.87], "Pt": [2.87, 2.87]}, "guest's Bader charge, e": -2.17, "guest's Bader volume, Å³": 28.2, "guest's moment, μB": 0.0, "relaxation volume, Å³": -12.6}, "path": {"about": "Energies here are r²SCAN's with the quicker settings, over form A, which is the lowest with the final ones. These hops can be repeated without end, and each round advances the guest by 4.18 Å along [0 1 -1] on average.", "forms": {"A": {"energy, eV": 0.0, "form": "The guest lies off the sites, 2.55 Å from the nearest. Empty sites: Al (2.6 Å from the guest), Al (2.6 Å from the guest)."}, "B": {"energy, eV": 0.08, "form": "The guest lies off the sites, 2.55 Å from the nearest. Empty sites: Al (2.6 Å from the guest), Al (2.6 Å from the guest)."}, "C": {"energy, eV": 0.25, "form": "The guest lies off the sites, 2.53 Å from the nearest. Empty sites: Al (2.6 Å from the guest), Al (4.9 Å from the guest)."}, "D": {"energy, eV": 0.33, "form": "The guest lies off the sites, 2.55 Å from the nearest. Empty sites: Al (4.9 Å from the guest), Al (4.9 Å from the guest)."}, "E": {"energy, eV": 1.14, "form": "The guest is on a site of Pt, 0.6 Å from its centre. Empty or shared site: Al (2.0 Å from the guest). An atom of Pt (2.8 Å from the guest) stands on a site of Al."}}, "hops": [{"from": "A", "to": "B", "in which": "an atom of Al moves 2.9 Å", "top, eV": 1.03}, {"from": "B", "to": "A", "in which": "an atom of Al moves 2.9 Å", "top, eV": 1.03}, {"from": "A", "to": "C", "in which": "an atom of Al moves 2.71 Å", "top, eV": 1.04}, {"from": "C", "to": "D", "in which": "an atom of Al moves 2.83 Å", "top, eV": 1.31}, {"from": "D", "to": "E", "in which": "an atom of Al moves 2.81 Å, the guest moves 2.62 Å and an atom of Pt moves 2.13 Å", "top, eV": 2.35}, {"from": "E", "to": "D", "in which": "an atom of Al moves 2.81 Å, the guest moves 2.62 Å and an atom of Pt moves 2.13 Å", "top, eV": 2.35}, {"from": "D", "to": "C", "in which": "an atom of Al moves 2.83 Å", "top, eV": 1.31}, {"from": "C", "to": "A", "in which": "an atom of Al moves 2.71 Å", "top, eV": 1.04}]}, "run_times": ["r²SCAN relaxation of the perfect supercell, in our DFT code (96 atoms): 54 s on 16 vCPUs (Intel Xeon).", "r²SCAN single points at the full cutoff, on the fine mesh with a search for lower electronic states, and on the coarse mesh, in our DFT code, 8 runs (95 to 96 atoms): 28 to 41 s each on one H100.", "single points in PBEsol, RPBE, optB86b-vdW, in our DFT code, 4 runs (95 to 96 atoms): 10 to 31 s each on one H100.", "relaxations of a reference crystal or molecule in each functional, in our DFT code, 8 runs (1 to 3 atoms): 6 to 15 s each on 8 vCPUs (AMD EPYC).", "a search for forms and paths with the learned potential PET-OMat-S 1.0, which only proposes structures (95 atoms): 1,540 s on 8 vCPUs (AMD EPYC).", "a stretch of the search for the lowest path, which is many r²SCAN relaxations and elastic bands, in our DFT code (95 atoms): 612 s on one H100.", "a search for single sites' forms with the learned potential PET-OMat-S 1.0, which only proposes structures, 2 runs (95 to 96 atoms): 57 to 190 s each on 4 vCPUs (AMD EPYC, Intel Xeon).", "r²SCAN relaxations of one site, in our DFT code, 2 runs (95 to 96 atoms): 23 to 83 s each on 8 vCPUs (AMD EPYC, AMD EPYC 9755)."]}